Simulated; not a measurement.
{"formula": "Li3ScP2", "space_group": "P-3m1", "property": "refractive index and optical absorption", "method": {"name": "r²SCAN by independent particles, moved to HSE06's gap, without excitons, local fields, phonons or spin–orbit coupling", "program": "dft", "known_error": "In our tests on 54 crystals with direct gaps over 1.2 eV, it missed the refractive index measured below the gap by 3% on average, while Abbe numbers were about a quarter too high, and absorption near the edge was often only half the measured."}, "caution": "The crystal's structure or ground state is in some doubt; see the notes after the results.", "structure": {"cell": {"a": 4, "c": 6.326}, "sites": [["Li", "1a", 0, 0, 0], ["Li", "2d", "1/3", "2/3", 0.1559], ["Sc", "1b", 0, 0, 0.5], ["P", "2d", "1/3", "2/3", 0.7405]], "relaxed_in": "r²SCAN", "starting_structure": "a calculated one, made by putting other elements into a structure from the Materials Project or the Crystallography Open Database and relaxing it with the learned potential PET-OMat"}, "values": {"refractive_index_at_long_wavelengths": 3.27, "electronic_permittivity": 10.7, "refractive_index_at_589_nm": 4.13, "refractive_index_at_589_nm_by_polarisation": {"across c": 4.34, "along c": 3.85}, "birefringence_at_long_wavelengths": 0.016, "birefringence_at_589_nm": 0.484, "abbe_number": null, "onset_of_direct_absorption_at_1_per_μm_eV": 1.72, "onset_above_band_gap_eV": 1.29, "onset_of_direct_absorption_at_10_per_μm_eV": 1.93, "direct_absorption_at_589_nm_per_μm": 16, "efficiency_of_an_ideal_solar_cell_0.5_μm_thick_by_direct_absorption_percent": 3.2}, "ground_state": {"method": "r²SCAN", "program": "dft", "energy_above_hull_meV_per_atom": 29, "magnetic_order": "none"}, "notes_on_the_results": {"notes": ["Every transition is moved up by 0.51 eV, which makes the least direct gap 1.64 eV, as in HSE06. The band gap in HSE06 is 0.44 eV, and without phonons nothing is absorbed between the two.", "The transition across r²SCAN's least direct gap, at Γ, is weak: its Kane energy 2|p|²/m is 0.05 eV, as a mean over polarisations (0.07 across c and 0.00 along c). That is summed over the 2 transitions within about 0.03 eV of the lowest. The first transition at that point whose mean Kane energy is 1 eV or more lies 0.09 eV higher.", "Some polarisation reaches 1 per μm at 1.69 eV, and at 1.84 eV all of them do, a spread of 0.15 eV. By axis, it is first reached at 1.84 eV across c and 1.69 eV along c.", "Up to 9 eV, the mean ε₂, smoothed by 0.1 eV, has peaks of 14 at 2.6 eV, 13 at 3.8 eV and 10 at 7.0 eV.", "Light of 589 nm lies above the direct gap, so the index there is the real part of a complex one, which we haven't tested and which can change fast with the wavelength. The mean index doesn't rise from 656 nm to 486, where it is 4.36 and 4.00, so it has no Abbe number.", "Sunlight (AM1.5G) offers 66.8 mA/cm² above the band gap of 0.44 eV, of which a film 500 nm thick on a mirror, with no reflection at its front, absorbs 22.0 by direct transitions. With only the radiative loss of a perfect absorber with that gap, a film's efficiency would be 3.2%. With so indirect a gap a real film also absorbs with a phonon's help, as silicon does, and could be far more efficient.", "The onsets share the error of HSE06's gap. In our tests on 27 semiconductors to which it gave under 1 eV, HSE06 missed the measured gap by 0.2 eV on average.", "The remaining notes are on the crystal's structure and ground state.", "In r²SCAN, a gap as narrow as this crystal's is often half the real one, or less."]}, "run_times": {"this_property": ["HSE06 single point with band energies (6 atoms, 240 k-points, bands at 1 k-point): 15 s on 16 vCPUs (Intel Xeon).", "r²SCAN single point with independent-particle optics (6 atoms, 450 k-points, 40 bands, k·p interpolation between the k-points): 26 s on 4 vCPUs (Intel Xeon).", "r²SCAN single point with independent-particle optics (6 atoms, 450 k-points, 1 k-point for the optics, 14 empty bands): 13 s on 4 vCPUs (Intel Xeon).", "Together these used 6.6 vCPU-minutes."]}}